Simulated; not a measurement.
{"formula": "Fe2RhSe4", "space_group": "C2/m", "property": "magnetic ground state among collinear orders", "method": {"name": "r²SCAN+rVV10", "program": "dft", "known_error": "On metals of V to Ni other than oxides and halides in our tests, it told rightly whether a magnet has a net moment or is an antiferromagnet in 82 of 96, made strong magnets' net moments 14% too large on average, and gave moments to 13 of 22 that have no magnetic order. Its competing phases and elements may have used any of our builds. Put on one zero, their energies agreed within 0.13 meV per atom in nine of ten, but about one magnetic run in fifty ended in another state."}, "notes": ["The moments are spins alone, and a site's is that within a sphere whose radius is about 0.4 of its atom's shortest bond.", "A label such as Se1 counts that element's sites, in the structure's order.", "Plain r²SCAN's moments in the antiferromagnetic metals that we tested were about right where the measured ones are large, but 1 to 2 μB too high where those are about 2 μB or less. Plain r²SCAN also gives moments, small or large, to many metals that have no magnetic order.", "Without a U, r²SCAN+rVV10 can turn an insulating sulfide or selenide with moments into a metal, as r²SCAN did GaV₄S₈ in our tests, though most such metals had no gap in HSE06 either."], "caution": "Some of these results are doubtful; see the notes after them.", "structure": {"cell": {"a": 12.77, "b": 3.413, "c": 6.235, "beta": 89.66}, "sites": [["Fe", "4i", 0.2076, 0, 0.1423], ["Rh", "2a", 0, 0, 0], ["Se", "4i", 0.1641, 0, 0.7634], ["Se", "4i", 0.4278, 0, 0.74]], "relaxed_in": "r²SCAN+rVV10", "starting_structure": "a calculated one from the Alexandria database"}, "values": {"magnetic_order": "antiferromagnetic", "kind_of_order_is_decided_in_this_method": true, "net_moment_μB_per_formula_unit": 0.0, "site_moments_μB": {"Fe": [2.98, -2.98], "Rh": [0.04, -0.04], "Se1": [0.05, -0.05]}, "list_of_orders": [{"order": "spins opposed in none of the Fe–Fe pairs at 2.62 Å, all at 4.93 Å, all at 5.71 Å and all at 6.26 Å", "energy_meV_per_magnetic_atom": -7.0}, {"order": "spins opposed in none of the Fe–Fe pairs at 2.62 Å, all at 4.93 Å, none at 5.71 Å and all at 6.26 Å", "energy_meV_per_magnetic_atom": -5.3}, {"order": "spins opposed in none of the Fe–Fe pairs at 2.62 Å, none at 4.93 Å, all at 5.71 Å and none at 6.26 Å", "energy_meV_per_magnetic_atom": -4.1}, {"order": "parallel spins", "energy_meV_per_magnetic_atom": 0}, {"order": "the ground state's order (spins opposed in half of the Fe–Fe pairs at 2.62 Å, half at 4.93 Å, none at 5.71 Å and none at 6.26 Å)", "energy_meV_per_magnetic_atom": 13.8}, {"order": "spins opposed in all of the Fe–Fe pairs at 2.62 Å, none at 4.93 Å, all at 5.71 Å and all at 6.26 Å", "energy_meV_per_magnetic_atom": 107}]}, "ground_state": {"method": "r²SCAN+rVV10", "program": "dft", "energy_above_hull_meV_per_atom": 99}, "notes_on_the_results": {"notes": ["By their coarse meshes of k-points, the list's energies can be several meV off.", "Spins are opposed in half of the Fe–Fe pairs at 2.69 Å and in all at 3.41 Å. The spins form alternating (1 1 −2) layers, 2.3 Å apart.", "This is the lowest state found from 19 collinear starts. The list's distances and energies, per Fe, are from rougher runs with fewer k-points, on the structure relaxed from parallel spins. With the two compared states relaxed and with the full k-points, this state lies 35 meV per Fe below parallel spins. The order that is lowest in the list was relaxed too, and ended clearly higher. The list leaves out further states, from +20 up.", "In its magnetic order, a distortion strains the crystal by up to 1.0% and shifts atoms by up to 0.09 Å, which is averaged out in the structure that is given. Before that averaging, Fe has 5 Se at 2.43 to 2.61 Å."]}}